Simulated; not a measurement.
{"film": "amorphous In–Ga–Zn oxide (In:Ga:Zn = 3:1:1)", "defect": "one added H", "series": "Added H atoms in amorphous In–Ga–Zn oxide (In:Ga:Zn = 3:1:1), from site to site", "method": "Plane-wave PAW DFT in our DFT code, at the one k-point (¼, ¼, ¼) and at the film's own fixed lattice. r²SCAN found the structures, with the middle of a smooth cutoff at 330 eV in the searches and then at 540 eV. HSE06, DD-PBE0 and HISS are single points at those structures, at 510 eV. DD-PBE0 has 1/ε∞ = 0.26 of exact exchange, by the film's calculated ε∞, and HISS is a double range-separated hybrid. An even number of electrons was relaxed without spin, and then tested for a lower magnetic state in r²SCAN, but in the hybrids only at saddles with a narrow gap. \"HSE06, relaxed\" is no single point, but has each structure converged again in HSE06. At each charge DFT relaxed starting structures about the site, and for a full shell that stayed there a learned potential proposed more. The lowest form at the site was taken, which needn't be the lowest in the cell. Where hops were searched, it then settled, step by step, into any lower minimum that it reaches with its electrons kept, either over less than 0.2 eV or, if that minimum is no hop away, by a way no higher than its lowest hop. Values are for the settled form unless they say otherwise. H was searched throughout one sphere, of radius 3.5 Å about an O, so its forms lie at different places. At +1 it's a hydroxyl. At −1 it was searched as H⁻ on metal, and separately as a hydroxyl beside two electrons that metals trap within 4.2 Å of the H, and a level takes the lower of those in each method unless it says otherwise. That second search mostly began by drawing two metals together as the O between them made way. It had no learned potential, hops or settling, so how fast its form arises is unknown, and charge 0 wasn't started from it. A hop moves an O or H by over 1.5 Å to another site, or changes what an H is bonded to. It keeps any trapped electrons at every minimum and saddle on its way, and in r²SCAN has a barrier back of at least 0.15 eV. Its barrier is r²SCAN's highest saddle over the start, with no zero-point energy or correction for images. Where it has several, those within 0.1 eV of that one were tested too, and some lower ones, as where its prefactor is large. Its rate adds the waiting time over any of them that lengthens the wait by a quarter or more in some method. An untested one may still be the slowest. A rate is along that one way, and counts no time in any minimum but the start. A hop's end may fall further. A single hop may be undone, so these aren't the activation energies of diffusion. Climbing-image nudged elastic bands (NEBs) ran towards the likeliest neighbouring minima. A saddle was sought at each hump, and any that converged was relaxed down both sides, until saddles, or NEBs with no hump, joined the two ends, or a few rounds had run. The lowest hops found are given, with each sort of end in turn. Rates are from harmonic transition-state theory with quantum modes and no thermal expansion, times Skodje and Truhlar's tunnelling factor for a parabolic barrier. A prefactor is one saddle's rate divided by exp(−barrier/kT), so it includes the zero-point energy, which the barrier leaves out. Every method's rate has r²SCAN's prefactor, in which any other mode within 15 cm⁻¹ of zero counts as 15. The modes are the whole cell's, at the lower cutoff. Structures and charges are r²SCAN's. In, Ga and Zn count as bonded to O within 2.65, 2.35 and 2.5 Å, and to H within 2.45, 2.2 and 2.25. A bond to O is broken or made if it passes that by 0.15 Å on both sides. Coordinates are in Å from the O, the vacant site, the H or the middle of two H.", "film's_making": "The film is modelled by 8 cubic, periodic and stoichiometric cells of 168 atoms, with no surface and no hydrogen of their own. A learned potential cooled each from a melt, at 10 K/ps from 1,900 to 700 K, at no pressure. r²SCAN relaxed the cells to zero pressure, though a cube keeps a shear stress of about 1 GPa, and aged them: it put a vacancy (neutral, and +2) or a proton at each O, or a hydride beside each metal atom, relaxed, undid that and relaxed again, and kept any form that was over 0.04 eV lower with no O–O or metal–metal bond. A wider search can still find lower ones. A sputtered or ALD film isn't made so, and its structure may differ.", "known_errors": "At 34 sites r²SCAN's search was repeated with twice the effort and another seed. Of their 50 lowest barriers, 37 stayed within 0.05 eV. The rest moved by a median of 24%, and three several-fold, mostly as the defect began in another form. At the full cutoff and with opposite finite differences, 12 hops' r²SCAN prefactors moved by 0.08 of a decade (root mean square; 20%), but the harmonic approximation itself wasn't tested. Converged again in cells eight times as large, in r²SCAN at the lower cutoff, 61 barriers moved by 0.10 eV (root mean square; 12% of their mean), and most where the defect rearranges the film widely. Nine more had saddles whose filled level lay over r²SCAN's conduction edge or within 0.3 eV of it, and at least four of those ionised. Even with their electrons kept at the defect, the nine fell by 25% on average (17% in HSE06 at those structures), and two by over 75%. At the same structures, 31 r²SCAN barriers differed in VASP by 0.05 eV (root mean square; 6%). Against the RPA at the same structures, 36 barriers of defects with H were on average 12% lower in r²SCAN, and 7 to 8% in HSE06 and DD-PBE0, while HISS's scattered by 12%. For 24 of bare vacancies, the root mean square difference was 5% in HSE06 and DD-PBE0, 10% in r²SCAN and 14% in HISS. ", "lab_check": "We found no measurement of single hops in a film, or of H⁻'s, so only H⁺'s long-range diffusion was tested. For H⁺ in crystalline In₂O₃, HSE06's diffusivity at 450 °C was 6 times the measured one, within our bar of 30 times, but its activation energy was 44% (0.21 eV) too high, which misses our bar of 25%. In amorphous InGaZnO₄, HSE06's diffusivity (a geometric mean of eight cells) was off from four measured ones by a factor of 12 (from the logarithms' root mean square), within the bar of 30, being about 12 times too low at 100 °C and 19 times too high at 400. Its activation energy was 54% (0.44 eV) over the slope through those four, which misses the bar of 25%, and the other methods' were 46 to 68% over. The search was widened after the first comparison, in which HSE06 had a factor of 14 and 61%. The four are from one study, by way of a later paper's figure, of films rich in H whose ratio we took to be 1:1:1, and don't lie on one line: deuterium's slope up to 200 °C is 0.89 eV, and H's from 300 °C is 1.29. In crystalline ZnO, where we set no bar as measured slopes disagree, HSE06's diffusivity at 300 °C was about 85 times two measured ones, which traps may lower. Models of films' anneals and transistors' drift that were built on like calculations have missed their tests against measurements.", "cell": {"atoms": "In42 Ga14 Zn14 O98", "side_Å": 13.01, "film's_density_g/cm³": 6.27}, "site": "cell 4, site 114, an O that was chosen at random, apart from its cell's others", "charges": [{"charge": "+1", "start": {"hydrogen_is": "a hydroxyl", "hydrogen": [{"nearest_O_Å": 0.979, "next_O_Å": 2.14, "between_those_O_Å": 3.12, "nearest_O's_metals": "Ga at 2.04 Å (5 O), In at 2.28 Å (5 O), In at 2.34 Å (6 O)", "Bader_charge_e": 0.6}]}, "search": "17 relaxations at neighbouring places, 26 NEBs and 37 saddles", "hops": [{"hop": "the proton moves to another O", "saddles_on_the_way": 1, "H_moves_Å": [1.3], "film's_change": {"furthest_move": "Ga by 0.37 Å", "bonds_broken": "1 Ga–O"}, "saddle": {"its_unstable_mode_moves_most": "H", "hydrogen": [{"nearest_O_Å": 1.255, "next_O_Å": 1.26, "between_those_O_Å": 2.52, "nearest_O's_metals": "Zn at 1.99 Å (4 O), In at 2.14 Å (5 O), In at 2.46 Å (5 O)", "Bader_charge_e": 0.61}], "atoms_within_3.5_Å_of_the_moving_H_xyz": "H 0.00 0.00 0.00; O -0.96 -0.34 -0.74; O 0.97 0.24 0.77; Zn -1.70 -1.57 0.64; O 1.87 -1.04 -1.65; In -0.12 -1.34 -2.43; Ga 1.05 -0.82 2.45; In 2.64 0.73 -0.63; O -0.55 -1.70 2.19; In 1.13 2.28 1.83; O -0.28 2.99 -1.20; O -0.93 2.56 1.96; O -3.24 -0.47 0.88; In -2.51 1.15 1.99; In -3.24 0.48 -1.13", "imaginary_wavenumber_cm⁻¹": 1199}, "end": {"hydrogen_is": "a hydroxyl", "hydrogen": [{"nearest_O_Å": 0.977, "next_O_Å": 2.25, "between_those_O_Å": 3.11, "nearest_O's_metals": "Zn at 2.07 Å (4 O), In at 2.23 Å (5 O), In at 2.37 Å (5 O)", "Bader_charge_e": 0.59}]}, "end_over_the_start_eV": {"r²SCAN": 0.05, "HSE06": 0.08, "DD-PBE0": 0.08, "HISS": 0.11, "HSE06, relaxed": 0.08}, "barrier_eV": {"r²SCAN": 0.46, "HSE06": 0.55, "DD-PBE0": 0.57, "HISS": 0.72, "HSE06, relaxed": 0.55}, "barrier's_range_across_methods": {"eV": 0.26, "percent_of_their_mean": 46}, "zero-point_change_eV": -0.16, "rates": {"100 °C": {"prefactor_THz": 7700.0, "log10_of_the_rate_per_second": {"r²SCAN": 9.7, "HSE06": 8.4, "DD-PBE0": 8.2, "HISS": 6.2, "HSE06, relaxed": 8.4}, "range_in_decades": 3.5, "H's_rate_over_D's": 6.8}, "250 °C": {"prefactor_THz": 1300.0, "log10_of_the_rate_per_second": {"r²SCAN": 10.7, "HSE06": 9.8, "DD-PBE0": 9.7, "HISS": 8.2, "HSE06, relaxed": 9.8}, "range_in_decades": 2.5, "H's_rate_over_D's": 3.6}, "400 °C": {"prefactor_THz": 590.0, "log10_of_the_rate_per_second": {"r²SCAN": 11.3, "HSE06": 10.6, "DD-PBE0": 10.5, "HISS": 9.4, "HSE06, relaxed": 10.6}, "range_in_decades": 1.9, "H's_rate_over_D's": 2.7}}}, {"hop": "the proton moves to another O", "saddles_on_the_way": 1, "H_moves_Å": [2.09], "film's_change": {"furthest_move": "O by 0.84 Å", "move_over_0.5_Å": "1 O and 1 In", "bonds_broken": "1 In–O and 2 Ga–O"}, "saddle": {"its_unstable_mode_moves_most": "H", "hydrogen": [{"nearest_O_Å": 1.19, "next_O_Å": 1.29, "between_those_O_Å": 2.41, "nearest_O's_metals": "Ga at 1.93 Å (5 O), In at 2.18 Å (5 O), In at 2.36 Å (6 O)", "Bader_charge_e": 0.6}], "atoms_within_3.5_Å_of_the_moving_H_xyz": "H 0.00 0.00 0.00; O 1.03 -0.59 0.02; O -0.76 0.97 0.40; In 1.16 1.54 1.03; Ga 0.89 -1.63 1.64; O -1.61 -1.26 -1.98; O -0.75 -2.46 1.25; In 2.44 -0.03 -1.55; Zn -1.86 -2.20 -0.32; In -2.68 0.46 1.02; O 1.26 0.10 2.63; O 2.60 1.82 -0.53; O -0.51 2.42 -2.29", "imaginary_wavenumber_cm⁻¹": 1057}, "end": {"hydrogen_is": "a hydroxyl", "hydrogen": [{"nearest_O_Å": 0.982, "next_O_Å": 1.93, "between_those_O_Å": 2.78, "nearest_O's_metals": "In at 2.14 Å (5 O), In at 2.15 Å (5 O)", "Bader_charge_e": 0.6}]}, "end_over_the_start_eV": {"r²SCAN": 0.01, "HSE06": -0.01, "DD-PBE0": -0.02, "HISS": -0.08, "HSE06, relaxed": -0.01}, "barrier_eV": {"r²SCAN": 0.68, "HSE06": 0.69, "DD-PBE0": 0.7, "HISS": 0.77, "HSE06, relaxed": 0.69}, "barrier's_range_across_methods": {"eV": 0.08, "percent_of_their_mean": 12}, "zero-point_change_eV": -0.13, "rates": {"100 °C": {"prefactor_THz": 2800.0, "log10_of_the_rate_per_second": {"r²SCAN": 6.2, "HSE06": 6.1, "DD-PBE0": 5.9, "HISS": 5.1, "HSE06, relaxed": 6.2}, "range_in_decades": 1.1, "H's_rate_over_D's": 5.4}, "250 °C": {"prefactor_THz": 690.0, "log10_of_the_rate_per_second": {"r²SCAN": 8.3, "HSE06": 8.2, "DD-PBE0": 8.1, "HISS": 7.4, "HSE06, relaxed": 8.2}, "range_in_decades": 0.8, "H's_rate_over_D's": 3.2}, "400 °C": {"prefactor_THz": 350.0, "log10_of_the_rate_per_second": {"r²SCAN": 9.4, "HSE06": 9.4, "DD-PBE0": 9.3, "HISS": 8.8, "HSE06, relaxed": 9.4}, "range_in_decades": 0.6, "H's_rate_over_D's": 2.5}}}, {"hop": "the proton moves to another O", "saddles_on_the_way": 2, "H_moves_Å": [0.8], "film's_change": {"furthest_move": "O by 1.38 Å", "move_over_0.5_Å": "4 O", "bonds_broken": "3 In–O and 1 Ga–O", "bonds_made": "3 In–O, 2 Ga–O and 1 Zn–O"}, "saddle": {"its_unstable_mode_moves_most": "H", "hydrogen": [{"nearest_O_Å": 1.152, "next_O_Å": 1.3, "between_those_O_Å": 2.31, "nearest_O's_metals": "Ga at 2.04 Å (6 O), In at 2.12 Å (5 O), In at 2.18 Å (6 O)", "Bader_charge_e": 0.61}], "atoms_within_3.5_Å_of_the_moving_H_xyz": "H 0.00 0.00 0.00; O 1.13 0.23 0.02; O -0.95 -0.45 0.77; Ga 0.74 -1.01 1.59; In 0.96 2.18 0.98; Zn -2.23 -1.53 -0.23; O -1.94 -0.66 -1.94; O 1.02 0.61 2.70; In 2.41 0.74 -1.59; In -2.57 1.10 1.05; O -1.05 2.57 1.22; O 1.12 -2.82 0.42; O 1.47 -1.03 -2.55", "imaginary_wavenumber_cm⁻¹": 881}, "end": {"hydrogen_is": "a hydroxyl", "hydrogen": [{"nearest_O_Å": 0.976, "next_O_Å": 2.0, "between_those_O_Å": 2.51, "nearest_O's_metals": "Zn at 2.03 Å (4 O), Ga at 2.04 Å (6 O), In at 2.33 Å (6 O)", "Bader_charge_e": 0.6}]}, "end_over_the_start_eV": {"r²SCAN": 0.29, "HSE06": 0.33, "DD-PBE0": 0.33, "HISS": 0.41, "HSE06, relaxed": 0.32}, "barrier_eV": {"r²SCAN": 0.73, "HSE06": 0.75, "DD-PBE0": 0.76, "HISS": 0.86, "HSE06, relaxed": 0.74}, "barrier's_range_across_methods": {"eV": 0.13, "percent_of_their_mean": 17}, "zero-point_change_eV": -0.14, "other_saddles_that_slow_it": [{"over_r²SCAN's_highest_eV": {"r²SCAN": -0.15, "HSE06": -0.1, "DD-PBE0": -0.1, "HISS": -0.11}, "imaginary_wavenumber_cm⁻¹": 89, "zero-point_change_eV": -0.03, "prefactor_THz": {"100 °C": 26.0, "250 °C": 25.0, "400 °C": 24.0}}], "rates": {"100 °C": {"prefactor_THz": 1800.0, "log10_of_the_rate_per_second": {"r²SCAN": 5.2, "HSE06": 4.5, "DD-PBE0": 4.3, "HISS": 3.1, "HSE06, relaxed": 4.6}, "range_in_decades": 2.0, "H's_rate_over_D's": 3.0}, "250 °C": {"prefactor_THz": 510.0, "log10_of_the_rate_per_second": {"r²SCAN": 7.4, "HSE06": 6.9, "DD-PBE0": 6.8, "HISS": 6.0, "HSE06, relaxed": 7.1}, "range_in_decades": 1.4, "H's_rate_over_D's": 2.0}, "400 °C": {"prefactor_THz": 270.0, "log10_of_the_rate_per_second": {"r²SCAN": 8.7, "HSE06": 8.3, "DD-PBE0": 8.2, "HISS": 7.6, "HSE06, relaxed": 8.4}, "range_in_decades": 1.1, "H's_rate_over_D's": 1.7}}, "notes": ["Its rates, and H's over D's (in r²SCAN), count the other saddle given too, while the barrier and the prefactor beside them are those of r²SCAN's highest alone. A height over it is from single points at both saddles, as the search left them, with spin tested only at a narrow gap. Relaxed HSE06 takes HSE06's."]}]}, {"charge": "−1", "start": {"hydrogen_is": "H on metal", "hydrogen": [{"nearest_O_Å": 2.42, "its_metals": "In at 1.79 Å (5 O), Zn at 1.85 Å (4 O)", "Bader_charge_e": -0.4}]}, "search": "22 relaxations at neighbouring places, 11 NEBs and 16 saddles", "ionising": "It can give electrons to the conduction band, as it becomes a hydroxyl. In r²SCAN the lowest such way found has its top 0.78 eV over the start. That is only an upper bound, and has no rate, since the band lies well over its true edge at this k-point.", "hops": [{"hop": "H moves among the metals", "saddles_on_the_way": 1, "H_moves_Å": [2.73], "film's_change": {"furthest_move": "O by 0.69 Å", "move_over_0.5_Å": "3 O and 1 Zn", "bonds_broken": "1 In–O and 1 Zn–O", "bonds_made": "2 Ga–O and 1 Zn–O"}, "saddle": {"its_unstable_mode_moves_most": "H", "hydrogen": [{"nearest_O_Å": 2.473, "its_metals": "In at 1.98 Å (5 O), In at 2.31 Å (5 O)", "Bader_charge_e": -0.46}], "atoms_within_3.5_Å_of_the_moving_H_xyz": "H 0.00 0.00 0.00; In -1.67 -0.41 -0.98; In -1.07 0.43 2.00; Zn -0.21 -2.20 0.85; O -2.02 1.40 0.27; O -0.15 -2.23 -1.09; O -1.91 -1.31 1.17; Zn -0.52 2.69 -0.03; O 0.51 1.81 2.16; O 0.97 2.45 -1.20; O 2.76 -0.46 1.07; O -1.61 0.35 -2.96; In 1.50 1.34 -2.84", "imaginary_wavenumber_cm⁻¹": 183}, "end": {"hydrogen_is": "H on metal", "hydrogen": [{"nearest_O_Å": 2.502, "its_metals": "In at 1.97 Å (5 O), In at 2.02 Å (5 O)", "Bader_charge_e": -0.47}]}, "end_over_the_start_eV": {"r²SCAN": 0.29, "HSE06": 0.33, "DD-PBE0": 0.33, "HISS": 0.32, "HSE06, relaxed": 0.34}, "barrier_eV": {"r²SCAN": 0.61, "HSE06": 0.64, "DD-PBE0": 0.64, "HISS": 0.71, "HSE06, relaxed": 0.66}, "barrier's_range_across_methods": {"eV": 0.1, "percent_of_their_mean": 15}, "zero-point_change_eV": -0.07, "rates": {"100 °C": {"prefactor_THz": 97.0, "log10_of_the_rate_per_second": {"r²SCAN": 5.7, "HSE06": 5.3, "DD-PBE0": 5.3, "HISS": 4.4, "HSE06, relaxed": 5.1}, "range_in_decades": 1.3, "H's_rate_over_D's": 1.7}, "250 °C": {"prefactor_THz": 68.0, "log10_of_the_rate_per_second": {"r²SCAN": 7.9, "HSE06": 7.7, "DD-PBE0": 7.6, "HISS": 7.0, "HSE06, relaxed": 7.5}, "range_in_decades": 0.9, "H's_rate_over_D's": 1.4}, "400 °C": {"prefactor_THz": 57.0, "log10_of_the_rate_per_second": {"r²SCAN": 9.2, "HSE06": 9.0, "DD-PBE0": 8.9, "HISS": 8.5, "HSE06, relaxed": 8.8}, "range_in_decades": 0.7, "H's_rate_over_D's": 1.3}}}, {"hop": "H moves among the metals", "saddles_on_the_way": 1, "H_moves_Å": [3.67], "film's_change": {"furthest_move": "O by 0.79 Å", "move_over_0.5_Å": "1 O and 1 In", "bonds_broken": "1 In–O"}, "saddle": {"its_unstable_mode_moves_most": "H", "hydrogen": [{"nearest_O_Å": 2.083, "its_metals": "In at 1.70 Å (4 O), Zn at 2.21 Å (4 O)", "Bader_charge_e": -0.28}], "atoms_within_3.5_Å_of_the_moving_H_xyz": "H 0.00 0.00 0.00; In 0.68 1.55 -0.11; O -0.46 -0.97 -1.79; Zn -1.84 -0.87 0.86; O -0.37 -2.20 0.89; Zn 1.39 -1.27 -1.52; O 1.39 0.65 2.16; In 1.37 -1.55 1.98; O 2.48 -1.53 0.09; O -0.21 2.23 -1.99; O -1.64 0.14 2.59; O -0.18 2.80 1.32; O -3.07 -0.36 -0.48; In -0.29 0.47 -3.30; Zn -2.33 -1.34 -2.05", "imaginary_wavenumber_cm⁻¹": 99}, "end": {"hydrogen_is": "H on metal", "hydrogen": [{"nearest_O_Å": 2.429, "its_metals": "Zn at 1.70 Å (3 O), In at 1.83 Å (5 O)", "Bader_charge_e": -0.43}]}, "end_over_the_start_eV": {"r²SCAN": 0.37, "HSE06": 0.38, "DD-PBE0": 0.38, "HISS": 0.37, "HSE06, relaxed": 0.39}, "barrier_eV": {"r²SCAN": 0.86, "HSE06": 0.88, "DD-PBE0": 0.9, "HISS": 0.98}, "barrier's_range_across_methods": {"eV": 0.12, "percent_of_their_mean": 13}, "zero-point_change_eV": -0.04, "rates": {"100 °C": {"prefactor_THz": 8.0, "log10_of_the_rate_per_second": {"HSE06": 1.0, "DD-PBE0": 0.8, "HISS": -0.4}, "range_in_decades": 1.3, "H's_rate_over_D's": 1.2}, "250 °C": {"prefactor_THz": 7.0, "log10_of_the_rate_per_second": {"HSE06": 4.3, "DD-PBE0": 4.2, "HISS": 3.4}, "range_in_decades": 1.0, "H's_rate_over_D's": 1.2}, "400 °C": {"prefactor_THz": 6.7, "log10_of_the_rate_per_second": {"HSE06": 6.2, "DD-PBE0": 6.1, "HISS": 5.5}, "range_in_decades": 0.7, "H's_rate_over_D's": 1.1}}, "notes": ["At the saddle, in r²SCAN, the highest filled level lies over the conduction edge or within 0.3 eV of it, so in a larger cell the band may take its electrons.", "At the saddle, a run in relaxed HSE06 failed."]}]}], "note_on_the_runs": "A run of rough relaxations has up to four, with the time of all and the steps of the longest.", "run_times": ["rough r²SCAN relaxations of a search, in our DFT code, 11 runs (169 atoms): 98 to 680 s each on 8 vCPUs (AMD EPYC, Intel Xeon).", "rough r²SCAN bands, with their saddles and descents, in our DFT code, 37 runs (169 atoms): 167 to 2,749 s each on 8 vCPUs (AMD EPYC, Intel Xeon).", "r²SCAN saddle search and single point, in our DFT code, 6 runs (169 atoms): 204 to 344 s each on 8 vCPUs (AMD EPYC, Intel Xeon).", "single points in HSE06, DD-PBE0, HISS, with the search for lower states, in our DFT code, 10 runs (169 atoms): 37 to 105 s each on one H200.", "HSE06 saddle search and single point, in our DFT code, 4 runs (169 atoms): 28 to 29 s each on one H200.", "r²SCAN relaxation and single point, in our DFT code, 5 runs (169 atoms): 164 to 272 s each on 8 vCPUs (AMD EPYC, Intel Xeon).", "HSE06 relaxation and single point, in our DFT code, 5 runs (169 atoms): 20 to 28 s each on one H200.", "the whole cell's rough r²SCAN force constants, by finite differences, in our DFT code, 7 runs (169 atoms): 149 to 169 s each on one H200.", "the whole cell's rough r²SCAN force constants, by finite differences, in our DFT code (169 atoms): 216 s on one H100.", "single points in r²SCAN, HSE06, DD-PBE0, HISS, with the search for lower states, in our DFT code, 2 runs (169 atoms): 45 to 46 s each on one H100."]}